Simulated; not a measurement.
{"formula": "ScZr4Ti", "space_group": "P-1", "property": "relaxed structure and formation energy", "method": {"name": "r²SCAN", "program": "dft", "known_error": "On alloys and other crystals with few anions or none in our tests, it missed measured formation enthalpies by 0.05 eV per atom and volumes by 1.5% on average. Its competing phases and elements may have used any of our builds. Put on one zero, their energies agreed within 0.13 meV per atom in nine of ten, but about one magnetic run in fifty ended in another state."}, "notes": ["The hull is built from a list of measured and predicted phases of these elements, in the same method. Most of those were relaxed by a learned potential and then loosely by DFT, which in a few left the potential's cell as it was.", "In our tests the cohesive energies of 22 transition metals missed by 0.4 eV per atom on average, and a compound carries its elements' errors in proportion.", "The states at the Fermi level are averaged over about 0.1 eV.", "A label such as Zr1 counts that element's sites, in the structure's order.", "Our list of phases has no other structure of this formula, so none was compared."], "structure": {"cell": {"a": 5.395, "b": 5.996, "c": 8.768, "alpha": 106.75, "beta": 91.58, "gamma": 90.14}, "sites": [["Sc", "2i", 0.2296, 0.0679, 0.4215], ["Zr", "2i", 0.1546, 0.3623, 0.7749], ["Zr", "2i", 0.29, 0.8556, 0.754], ["Zr", "2i", 0.3223, 0.5508, 0.3857], ["Zr", "2i", 0.3329, 0.726, 0.0743], ["Ti", "2i", 0.1758, 0.2085, 0.0764]], "relaxed_in": "r²SCAN", "before_relaxation": {"source": "a calculated one from the Alexandria database", "space_group": "P-1", "cell": {"a": 5.386, "b": 6.009, "c": 8.728, "alpha": 106.57, "beta": 91.85, "gamma": 90.27}, "sites": [["Sc", "2i", 0.2299, 0.0664, 0.4198], ["Zr", "2i", 0.1563, 0.3599, 0.7738], ["Zr", "2i", 0.2898, 0.8559, 0.7535], ["Zr", "2i", 0.3231, 0.5513, 0.3857], ["Zr", "2i", 0.3322, 0.7262, 0.0737], ["Ti", "2i", 0.1768, 0.2064, 0.0766]]}}, "values": {"formation_energy_eV_per_atom": 0.067, "energy_above_hull_meV_per_atom": 82, "cohesive_energy_eV_per_atom": 5.18, "band_gap_eV": 0.0, "states_at_fermi_level_per_eV_per_atom": 0.8, "unenhanced_sommerfeld_coefficient_mJ_per_K2_per_mol_of_atoms": 1.88, "density_g_per_cm3": 5.6, "volume_Å3_per_atom": 22.62, "magnetic_order": "none", "dimensions_of_bonding": 3, "is_polar": false, "nearest_neighbours_Å": {"Zr–Zr": 2.93, "Zr–Ti": 2.98, "Sc–Zr": 3.04}, "neighbours": {"Sc": "9 Zr at 3.04 to 3.51 Å, 2 Sc at 3.08 and 3.39 Å and 1 Ti at 3.37 Å", "Zr1": "7 Zr at 3.02 to 3.29 Å, 2 Ti at 3.04 and 3.12 Å and 2 Sc at 3.13 and 3.34 Å", "Zr2": "3 Ti (1 at 3.03, 1 at 3.08 and 1 at 3.28 Å), 6 Zr at 3.08 to 3.23 Å and 3 Sc (1 at 3.15, 1 at 3.26 and 1 at 3.51 Å) [distorted anticuboctahedron]", "Zr3": "6 Zr at 2.93 to 3.29 Å, 1 Ti at 2.98 Å and 3 Sc (1 at 3.04, 1 at 3.07 and 1 at 3.38 Å)", "Zr4": "4 Ti at 3.01 to 3.22 Å, 7 Zr at 3.02 to 3.23 Å and 1 Sc at 3.21 Å [anticuboctahedron]", "Ti": "10 Zr at 2.98 to 3.28 Å, 1 Ti at 3.09 Å and 1 Sc at 3.37 Å [anticuboctahedron]"}, "lowest_mixture_of_other_formulas": [{"formula": "ScZr8", "space_group": "P6/mmm", "share_of_atoms": 0.75, "formation_energy_eV_per_atom": -0.02, "structure_is_by_analogy": true}, {"formula": "Ti", "share_of_atoms": 0.167}, {"formula": "Sc", "share_of_atoms": 0.083}], "energy_above_that_mixture_meV_per_atom": 82}, "notes_on_the_results": {"notes": ["DFT reaches this structure both by itself and after a learned potential has taken the relaxation's first steps. No distortion of lower symmetry was looked for, except any that an order of spins or orbitals brings, so the crystal may be unstable against one.", "The formation energy is relative to hcp Sc (ferromagnetic in r²SCAN, unlike the real metal; the moments lower that metal by about 40 meV per Sc atom), ω-Zr (lower in r²SCAN than its usual form) and ω-Ti (lower in r²SCAN than its usual form).", "No lower state came from starting with parallel or opposed spins."]}, "run_times": {"relaxation_and_ground_state": ["The learned potential PET-MAD, first guess at the structure, which DFT may not use (12 atoms): 12 s on 4 vCPUs (AMD EPYC).", "r²SCAN single point, 23 runs: from 6 s (12 atoms, 144 k-points, light settings) to 70 s (12 atoms, 144 k-points, spin-polarised, light settings) on 16 vCPUs, summing to 10 min.", "r²SCAN relaxation, 2 runs (12 atoms): 11 s (72 k-points, 5 steps) and 20 s (144 k-points, 7 steps) on 16 vCPUs (AMD EPYC).", "r²SCAN single point with band energies (12 atoms, 192 k-points, bands at 454 k-points): 33 s on 16 vCPUs (AMD EPYC).", "Together these used 3.1 vCPU-hours."]}}